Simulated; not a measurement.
{"material": "amorphous Sb₄₇Se₂₉Te₂₄", "nominal_atomic_percent": {"Sb": 47.0, "Se": 29.0, "Te": 24.0}, "how_its_cells_were_made": "A learned potential (a NEP) cooled 6 melts of about 100 atoms (starting temperature 1200 K) at 0.7 to 2.1 K/ps, under 0.3 GPa, and another, PET-MAD, annealed them. VASP, in r²SCAN+rVV10 without spin, then relaxed each glass's atoms and volume at 0 K. The melts were cooled under a load, which was chosen to bring six trial glasses near their measured densities. So fast a quench leaves more disorder than a real glass has, and the composition may really crystallise or unmix.", "cell": "Number 4 of 6. One cell's values scatter about the glass's.", "atoms_in_the_cell": {"Sb": 48, "Se": 29, "Te": 24}, "structure": {"method": "A learned potential's quench, last relaxed in r²SCAN+rVV10 by our DFT code.", "cubic_cell_side_angstrom": 14.91, "positions_angstrom": {"Sb": [[14.02, 1.19, 9.34], [12.82, 2.04, 3.21], [11.9, 12.38, 10.25], [10.03, 2.75, 12.87], [7.39, 4.7, 10.52], [0.06, 5.74, 2.14], [5.32, 6.93, 14.38], [9.03, 7.14, 10.36], [12.26, 12.37, 6.03], [7.2, 4.4, 7.53], [14.71, 0.23, 5.58], [4.08, 8.6, 10.34], [2.71, 1.23, 13.26], [8.39, 14.23, 0.19], [6.21, 12.17, 8.63], [12.36, 8.52, 12.61], [5.29, 10.5, 12.22], [7.13, 11.18, 2.06], [5.46, 6.4, 6.02], [0.91, 12.32, 1.24], [1.89, 8.33, 7.93], [9.88, 10.62, 9.06], [5.75, 1.97, 10.83], [2.61, 14.26, 9.32], [2.05, 1.71, 2.02], [10.25, 9.57, 3.97], [14.38, 10.31, 4.28], [14.87, 12.7, 7.19], [11.76, 11.19, 0.32], [6.39, 2.79, 14.8], [2.9, 4.88, 10.65], [8.9, 14.36, 10.41], [12.22, 0.69, 12.55], [2.59, 8.1, 14.44], [11.04, 6.94, 1.27], [10.88, 5.21, 9.25], [14.41, 4.63, 7.75], [2.27, 6.97, 3.68], [6.42, 3.21, 3.79], [7.13, 7.0, 3.64], [9.51, 1.15, 3.04], [14.04, 2.46, 14.02], [2.08, 14.45, 3.95], [1.07, 10.93, 11.58], [6.04, 13.74, 4.92], [10.1, 6.74, 13.0], [11.08, 3.66, 5.13], [4.21, 9.08, 6.27]], "Se": [[7.94, 9.02, 5.09], [12.38, 2.95, 7.46], [6.92, 0.87, 2.73], [5.11, 6.36, 11.24], [11.63, 10.03, 6.9], [4.34, 3.31, 13.1], [6.85, 8.76, 13.36], [7.91, 0.42, 12.63], [13.85, 12.68, 2.87], [8.2, 11.93, 10.96], [7.39, 11.96, 14.48], [13.0, 8.42, 0.29], [7.78, 4.71, 13.81], [2.55, 5.8, 8.21], [4.56, 12.32, 6.58], [3.43, 10.66, 13.99], [11.74, 4.79, 12.43], [5.0, 12.51, 2.89], [9.33, 2.73, 10.32], [14.87, 0.63, 0.8], [0.56, 14.4, 10.88], [1.46, 11.26, 5.62], [9.31, 8.86, 1.54], [3.96, 2.94, 9.21], [1.0, 1.53, 7.52], [5.06, 4.08, 1.76], [9.37, 5.67, 7.02], [10.7, 10.53, 12.93], [11.97, 13.95, 8.11]], "Te": [[4.13, 0.96, 5.26], [14.13, 11.96, 13.89], [4.33, 14.43, 11.65], [9.54, 1.39, 5.82], [1.23, 8.07, 11.91], [1.18, 9.61, 2.14], [9.0, 4.03, 2.73], [12.14, 3.59, 0.95], [8.6, 12.16, 7.09], [0.26, 7.5, 5.64], [13.83, 10.41, 9.71], [12.93, 6.97, 8.44], [0.13, 3.62, 4.04], [11.85, 7.2, 3.99], [11.27, 14.18, 14.85], [3.93, 14.91, 0.52], [6.17, 9.07, 8.36], [6.78, 0.32, 8.6], [14.73, 3.72, 10.48], [5.19, 8.34, 2.05], [9.33, 12.89, 2.84], [1.64, 5.01, 14.89], [2.88, 11.39, 9.36], [3.49, 4.71, 4.92]]}}, "density": {"method": "The volume that VASP's r²SCAN+rVV10 gave after the learned potential's quench.", "known_error": "It was about 4% under the measured density in 32 chalcogenide glasses and films.", "g_per_cm3": 5.61}, "thermal_conductivity": {"method": "Calculated by the harmonic theory of Allen and Feldman, in r²SCAN+rVV10 without spin, by our plane-wave PAW DFT code. That relaxed the cell's atoms again at its volume, to 0.003 eV/Å, and found its force constants by perturbation theory, at 300 eV and Γ. They were interpolated to 4×4×4 wavevectors, with the long-ranged forces of the Born charges. A mode's diffusivity sums its couplings to the others by the heat flux, and we gave that sum's delta function a Gaussian's standard deviation of 0.29 meV, which is four spacings of the lower half of the modes. The modes have Bose–Einstein statistics, and the structure is frozen at every temperature. Anharmonicity, the long free paths of sound waves, any electrons' heat and a film's interfaces are left out.", "known_error": "It usually reads low, and it failed its check on changes. For about 35 chalcogenide glasses and films at room temperature, it gave a median of about 0.75 of the measured value, and 0.6 to 1.15 for eight in ten. Most bulk selenides read about 0.7, as did Ge₂Sb₂Te₅, the best-measured film, while one laboratory's films and two Te-rich glasses mostly read high. It followed the changes among bulk Ge–Ga–Se glasses, but among like tellurides it did worse than assuming none. Other temperatures are unchecked, and many such glasses soften or crystallise below 600 K.", "at_300_k_w_per_m_k": 0.155, "along_x_y_and_z_at_300_k_w_per_m_k": [0.158, 0.15, 0.157], "by_temperature_w_per_m_k": {"100 K": 0.143, "150 K": 0.15, "200 K": 0.153, "250 K": 0.154, "300 K": 0.155, "400 K": 0.156, "500 K": 0.156, "600 K": 0.156}}, "dielectric_response": {"method": "Perturbation theory in r²SCAN+rVV10 by our DFT code, on one shifted k-point, with the ions' part from the harmonic modes at Γ. One soft mode can dominate that part in a cell.", "known_error": "These weren't checked against measurements, and defect levels in a quenched cell's gap can inflate them. In 99 chalcogenide cells the electronic constant was a median 6% above that of a method in VASP, and the static one 9%. In this cell, the program warned that the k-points may be too few for this response.", "electronic_dielectric_constant": 16.8, "static_dielectric_constant": 38.5, "mean_born_charges_e": {"Sb": 2.5, "Se": -2.45, "Te": -2.04}}, "notes_on_the_results": {"remarks": ["2 of the 6 melts showed Bragg peaks at first, and ended amorphous only when cooled again, faster."]}, "run_times": ["r²SCAN+rVV10 relaxation, perturbation theory with a field and Allen–Feldman sums in our DFT code (101 atoms): 2,955 s on 16 vCPUs (AMD EPYC)."]}